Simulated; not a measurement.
{"formula": "CdZnTe2", "space_group": "Cm", "property": "spontaneous polarisation and its reversal", "method": {"name": "r²SCAN+rVV10, with a search for a non-polar structure from which the Berry phase could be followed, at 0 K", "program": "The DFT code, with our own scripts for that search", "known_error": "The error of these figures isn't known, since our tests against measurement counted no such run."}, "notes": ["Of five far references that were found, DFT was given only the two that a learned potential, PET-OMat, chose after relaxing each itself. No value here is the potential's.", "The search can miss a real ferroelectric, as in our tests it did NaNO₂, which reverses by turning its groups.", "The values leave out spin–orbit coupling.", "The remaining notes are on the crystal's structure and ground state.", "The gap in r²SCAN+rVV10 is typically 20 to 30% too narrow, by our tests.", "With spin–orbit coupling a gap in r²SCAN+rVV10 is usually too narrow, so it needn't be nearer the real one than the gap without."], "caution": "Some of these results are doubtful; see the notes after them.", "values": {"spontaneous_polarisation_μC_per_cm2": null, "switching_barrier_upper_bound_meV_per_atom": null, "polar_well_depth_upper_bound_meV_per_atom": null, "ideal_switching_field_upper_bound_MV_per_cm": null}, "structure": {"cell": {"a": 14.74, "b": 4.433, "c": 7.747, "beta": 99.74}, "sites": [["Cd", "2a", 0, 0, 0], ["Cd", "2a", 0.2449, 0, 0.7371], ["Zn", "2a", 0.4938, 0, 0.4858], ["Zn", "2a", 0.7488, 0, 0.2468], ["Te", "2a", 0.1938, 0, 0.0712], ["Te", "2a", 0.4383, 0, 0.7911], ["Te", "2a", 0.6753, 0, 0.5347], ["Te", "2a", 0.9306, 0, 0.3174]], "relaxed_in": "r²SCAN+rVV10", "starting_structure": "a calculated one from the Alexandria database"}, "ground_state": {"method": "r²SCAN+rVV10", "program": "dft", "energy_above_hull_meV_per_atom": 8, "magnetic_order": "none"}, "notes_on_the_results": {"notes": ["This run failed a check, so its figures are only in these notes, as calculated, and aren't given as values. The non-polar structure that was found is so distant that, without a firm path to it, it says little of the polar well.", "No polarisation or barrier is given. The reference is a non-polar structure halfway to the reversed crystal, but on the way to it the gap closes, or falls under 0.15 eV, in r²SCAN+rVV10 (whose gaps are usually too narrow). Each atom is taken straight to a nearby place of its kind in the reversed copy, so routes on which a group turns far, and most on which layers slide, aren't tried.", "Relaxed with its symmetry held, the reference has space group C2/m, and came out 104 meV per atom above the crystal.", "With its own axes and origin, it has a = 16.298 Å, b = 4.424 Å, c = 7.768 Å and beta = 118.24°, with Cd at 4i (0.0803, 0, 0.4252), Zn at 4i (0.442, 0, 0.1072), Te at 4i (0.13, 0, 0.8226) and Te at 4i (0.365, 0, 0.7168).", "Another reference, in space group P-1, lies 204 meV per atom above the crystal. It gives no polarisation, since it has no gap, or one under 0.15 eV, in r²SCAN+rVV10 (whose gaps are usually too narrow).", "The search found only far references, which take a large shear, or a shift of over 1.2 Å for some atom or 0.56 Å as a root mean square. A real crystal may well not switch by so long a route."]}, "run_times": {"this_property": ["The learned potential PET-OMat, screening of polarisation-switching paths (8 atoms, 5 paths): 21 s on 4 vCPUs (AMD EPYC).", "r²SCAN+rVV10 relaxation, 5 runs (8 atoms): from 6 s (45 k-points, 4 steps) to 27 s (45 k-points, 15 steps) on 16 vCPUs (AMD EPYC), summing to 83 s.", "r²SCAN+rVV10 relaxation (8 atoms, 36 k-points, 21 steps): 50 s on 4 vCPUs (AMD EPYC).", "r²SCAN+rVV10 single point (8 atoms, 420 k-points): 16 s on 16 vCPUs (AMD EPYC).", "r²SCAN+rVV10 single point with band energies (8 atoms, 45 k-points, bands at 92 k-points): 10 s on 16 vCPUs (AMD EPYC).", "r²SCAN+rVV10 single point with band energies, 2 runs (8 atoms, 45 k-points): 5 s (bands at 5 k-points) and 7 s (bands at 11 k-points) on 4 vCPUs (AMD EPYC).", "r²SCAN+rVV10 single point with Berry-phase polarisation, 5 runs (8 atoms, 196 k-points): 78 s to 1.8 min each on 4 vCPUs (AMD EPYC), summing to 8.4 min.", "r²SCAN+rVV10 single point with Berry-phase polarisation, stopped by an error, 2 runs (8 atoms, 196 k-points): 33 to 58 s each on 16 vCPUs (AMD EPYC).", "Together these used 92 vCPU-minutes."]}}